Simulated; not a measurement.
{"formula": "SnF2", "space_group": "P4_12_12", "property": "piezoelectric response", "method": {"name": "r²SCAN, from the Berry phases and stresses of strained cells, the Born charges and the vibrations at Γ, at 0 K", "program": "dft", "known_error": "In our tests of r²SCAN on three crystals like wurtzite, d₃₃ was 2 to 20% from the measured one, and a soft crystal's coefficients, or those whose electrons' and atoms' parts largely cancel, can be much further off."}, "notes": ["The coefficients are the independent ones of one domain, in Voigt's notation, with x along a and y in the plane of a and b. e is for a held strain, and d for a free crystal. Both change sign in the inverted crystal.", "The values leave out spin–orbit coupling.", "The remaining notes are on the crystal's structure and ground state.", "A real form can lie above another if it is made at high pressure or temperature. DFT can also misrank two forms, as r²SCAN puts rutile above anatase, and hcp Co above bcc.", "The gap of a halide in r²SCAN is typically 25 to 35% too narrow, by our tests."], "structure": {"cell": {"a": 5.056, "c": 8.594}, "sites": [["Sn", "4a", 0.0024, 0.0024, 0], ["F", "8b", 0.1349, 0.2789, 0.6569]], "relaxed_in": "r²SCAN", "starting_structure": "a calculated one from the Materials Project"}, "values": {"largest_longitudinal_e_C_per_m2": null, "largest_longitudinal_d_pC_per_N": null, "largest_shear_d_pC_per_N": null, "size_of_hydrostatic_d_pC_per_N": null, "largest_longitudinal_g_mV_m_per_N": null, "largest_thickness_coupling_k2_percent": null, "largest_shear_thickness_coupling_k2_percent": null, "largest_clamped_film_e31f_C_per_m2": null, "largest_harvesting_figure_GPa": null, "e_C_per_m2": null, "d_pC_per_N": null}, "ground_state": {"method": "r²SCAN", "program": "dft", "energy_above_hull_meV_per_atom": 8, "magnetic_order": "none"}, "notes_on_the_results": {"notes": ["No reliable coefficients were found. With the atoms free, the lowest eigenvalue of the elastic constants, which counts a shear's constant twice, is −1.5 GPa. That rests on the vibration at 85 cm⁻¹, a small error in which would change it greatly, so the calculation can't tell whether the crystal is mechanically stable. The lowest eigenvalue belongs to a strain in the proportions ε₁ = 1, ε₂ = −1, with x along a and y in the plane of a and b. What the strained cells gave in r²SCAN follows. Those numbers are for a cell that is held in this shape, and don't count as results. Elastic constants, with the atoms free and no field: C₁₁ = 21.6, C₁₂ = 23.2, C₁₃ = 7.1, C₃₃ = 22.2, C₄₄ = 2.9 and C₆₆ = 13.1 GPa. Piezoelectric stress coefficient, with x along a and y in the plane of a and b: e₁₄ = 0.23 C/m².", "The remaining notes are on the crystal's structure and ground state.", "The crystal lies 8 meV per atom above another structure of this formula, one from our own calculations in space group Pbcn."]}, "run_times": {"this_property": ["r²SCAN DFPT Γ-point phonons, permittivity and Born charges with their ground state (12 atoms, 75 k-points, further k-points of its own for the field's response): 33 s on 16 vCPUs (AMD EPYC).", "r²SCAN single point with Berry-phase polarisation, 5 runs (12 atoms, 75 k-points): 9 to 15 s each on 4 vCPUs (AMD EPYC), summing to 63 s.", "Together these used 13 vCPU-minutes."]}}